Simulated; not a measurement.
{"reaction": "SiHF3 → SiF3 + H", "what": "Loss of H from trifluorosilane as a radical, in the gas", "about": "Each species is calculated as one uncharged molecule in vacuum, in its lowest form found, whatever its form in a real solid, liquid or vapour. Molecules are chosen to fill series, and some have never been made.", "series": ["Loss of H from MHF3 as a radical, in the gas", "Loss of X from SiF3X as a radical, in the gas", "Loss of H from SiHZ3 as a radical, in the gas", "Loss of H from SiHₙF₄₋ₙ as a radical, in the gas"], "method": {"program": "The DFT code, in Gaussian basis sets, with all electrons and scalar relativity (X2C).", "structures": "Shapes, conformers and spins were searched with the learned potential OrbMol-v2. The lowest few of each spin were then relaxed in PBE0-D3(BJ), which also gave the harmonic vibrations. That used x2c-TZVPPall on C and H, and the energies' basis on other atoms.", "energies": "Single points on those structures, each with a search for lower electronic states, in x2c-TZVPPall (quadruple zeta from K on) with added diffuse functions, and with no counterpoise correction. Open shells are unrestricted, and so is a singlet where that lowers it. Each species has the spin that is lowest in ωB97M-V, which is the main method. ωB97M(2) is a double hybrid.", "CCSD(T)": "On restricted Hartree–Fock orbitals, in x2c-TZVPPall, plus MP2's change on going to x2c-QZVPPall with added diffuse functions. Hf to Hg instead have cc-pwCVTZ-PP and cc-pwCVQZ-PP, with core potentials. The valence is correlated, with any shells just under it, and the rest is frozen. It isn't extrapolated to a complete basis.", "thermal_terms": "An ideal gas at 1 bar, of rigid rotors with PBE0-D3(BJ)'s unscaled harmonic vibrations. The entropy of modes under about 100 cm⁻¹ is damped by Grimme's formula. Only one conformer counts, so entropies and free energies of floppy molecules are rough. All the methods share these terms, and the spin–orbit shift.", "charges_and_bond_orders": "Intrinsic charges and spin populations come from the DFT code's own form of intrinsic atomic orbitals, and bond orders are Wiberg–Mayer indices in similar orbitals.", "spin_orbit_coupling": "Only degenerate radicals' first-order lowering is counted, from their PBE0 orbitals, or for a free atom from the DFT code's built-in PBE atom."}, "check_against_measurements": "On 36 measured main-group bond enthalpies (nearly all to H, halogens or alkyls, and none of them to Ga or In), ωB97M-V is off by a mean of 10 kJ/mol (3.1%), and passes the marks that were set beforehand. Its changes between like molecules are 18% off, and 40 of the 40 clear ones have the right sign. The other methods' mean errors are PBE0-D3(BJ) 4.7% on 39, r²SCAN-D4 5.4% on 39, ωB97M(2) 3.3%, CCSD(T) 3.3% on 38. Cases that the two ωB97M functionals were probably fitted to don't count for those.", "check_of_the_search": "Of 139 random reactions that were searched again, with 2.5 times the effort and other random starts, 0 of 263 species and 2 of 32 saddles came out over 4 kJ/mol lower. The largest fall in a barrier was 41 kJ/mol (13%). The reaction enthalpies moved by a mean of 0.1 kJ/mol (0.04%). That leaves out 1 whose repeat hadn't ended.", "products_less_reactants": {"enthalpy_at_298_K_kJ_per_mol": {"ωB97M-V": 422.1, "PBE0-D3(BJ)": 398.0, "r²SCAN-D4": 398.3, "ωB97M(2)": 419.0, "CCSD(T)": 422.7}, "agreement": "The 5 values agree on its sign. They span 25 kJ/mol, or 6% of ωB97M-V's.", "its_parts_kJ_per_mol": {"ωB97M-V electronic energy": 440.9, "spin–orbit shift": 0.0, "PBE0-D3(BJ) zero-point energy": -24.9, "heating to 298 K": 6.0}, "PBE0-D3(BJ)_entropy_at_298_K_J_per_mol_K": 120, "ωB97M-V_Gibbs_energy_at_1_bar_kJ_per_mol": {"298 K": 386, "500 K": 361, "700 K": 336}, "D3(BJ)_dispersion's_part_of_PBE0's_value_kJ_per_mol": 1.0}, "the_broken_bond_in_PBE0-D3(BJ)": {"ligand": "H", "distances_Å": {"Si–H": 1.46}, "bond_order": 0.88, "relaxed_force_constant_N_per_m": 318, "ligand's_intrinsic_charge_e": -0.18, "ligand's_Bader_charge_e": -0.66, "electronic_energy_to_part_the_unrelaxed_fragments_kJ_per_mol": 416, "their_relaxation_afterwards_kJ_per_mol": {"the rest": 0, "the ligand": 0}}, "ceilings_on_the_rate": {"method": "A rough ceiling, as no path was searched: the equilibrium constant, times the rate at which the two products would rejoin if every collision of hard spheres 5 Å across did so, and at most kT/h. A barrier to rejoining, a change of spin or the need to line up makes the real rate lower, perhaps by powers of ten. It's the forward rate alone, in the high-pressure limit, so a small molecule at a reactor's pressure can be far slower, and a surface far faster. The rates aren't checked against measurements, and an error of 10 kJ/mol changes one 8-fold at 300 °C. The methods share their entropies, whose error can be tenfold too, and isn't in the spread.", "200 °C": {"log10_of_the_rate_per_s": {"ωB97M-V": -29.7, "PBE0-D3(BJ)": -27.0, "r²SCAN-D4": -27.1, "ωB97M(2)": -29.4, "CCSD(T)": -29.8}, "spread_across_methods_in_powers_of_ten": 2.7, "in_ωB97M-V": {"set_by": "the products' parting", "ΔH_kJ_per_mol": 424, "log10_of_the_prefactor_of_exp(−ΔH/RT)_per_s": 17.2}}, "300 °C": {"log10_of_the_rate_per_s": {"ωB97M-V": -21.6, "PBE0-D3(BJ)": -19.4, "r²SCAN-D4": -19.4, "ωB97M(2)": -21.3, "CCSD(T)": -21.6}, "spread_across_methods_in_powers_of_ten": 2.3, "in_ωB97M-V": {"set_by": "the products' parting", "ΔH_kJ_per_mol": 425, "log10_of_the_prefactor_of_exp(−ΔH/RT)_per_s": 17.2}}, "400 °C": {"log10_of_the_rate_per_s": {"ωB97M-V": -15.8, "PBE0-D3(BJ)": -14.0, "r²SCAN-D4": -14.0, "ωB97M(2)": -15.6, "CCSD(T)": -15.9}, "spread_across_methods_in_powers_of_ten": 1.9, "in_ωB97M-V": {"set_by": "the products' parting", "ΔH_kJ_per_mol": 426, "log10_of_the_prefactor_of_exp(−ΔH/RT)_per_s": 17.3}}}, "species": [{"species": "SiHF3", "name": "trifluorosilane", "formula": "HF3Si", "spin": "singlet", "starts_relaxed": {"by the learned potential": 16, "by DFT, until clearly higher": 3}, "in_PBE0-D3(BJ)": {"bonds_to_the_centre": [{"ligand": "H", "count": 1, "distances_Å": {"Si–H": 1.46}, "bond_order": 0.88, "relaxed_force_constant_N_per_m": 318, "ligand's_intrinsic_charge_e": -0.18}, {"ligand": "F", "count": 3, "distances_Å": {"Si–F": 1.573}, "bond_order": 0.69, "relaxed_force_constant_N_per_m": 591, "ligand's_intrinsic_charge_e": -0.55}], "angles_degrees": {"F–Si–F": [108], "F–Si–H": [111]}, "centre's_charge_e": {"intrinsic": 1.83, "Bader": 3.2}, "dipole_moment_D": 1.34, "highest_filled_level_eV": -11.26, "orbital_gap_eV": 11.25, "zero_point_energy_kJ_per_mol": 47.0, "entropy_at_298_K_J_per_mol_K": 278, "strongest_harmonic_infrared_bands_[cm⁻¹,km/mol]": [[414, 66], [828, 40], [849, 79], [992, 492], [2356, 57]], "atoms_Å": "Si 0.000 0.000 0.000; H 1.068 -0.788 -0.609; F 0.428 1.508 0.130; F -0.339 -0.542 1.437; F -1.306 -0.068 -0.873"}}, {"species": "SiF3", "name": "silicon trifluoride", "formula": "F3Si", "spin": "doublet", "⟨S²⟩_in_ωB97M-V": 0.751, "starts_relaxed": {"by the learned potential": 16, "by DFT, until clearly higher": 3}, "in_PBE0-D3(BJ)": {"bonds_to_the_centre": [{"ligand": "F", "count": 3, "distances_Å": {"Si–F": 1.581}, "bond_order": 0.73, "relaxed_force_constant_N_per_m": 555, "ligand's_intrinsic_charge_e": -0.54}], "angles_degrees": {"F–Si–F": [108]}, "centre's_charge_e": {"intrinsic": 1.63, "Bader": 2.55}, "centre's_intrinsic_spin_population": 0.83, "dipole_moment_D": 1.11, "highest_filled_level_eV": -7.92, "orbital_gap_eV": 4.48, "zero_point_energy_kJ_per_mol": 22.1, "entropy_at_298_K_J_per_mol_K": 283, "strongest_harmonic_infrared_bands_[cm⁻¹,km/mol]": [[282, 20], [399, 58], [826, 75], [954, 371]], "atoms_Å": "Si 0.000 0.000 0.000; F -1.015 0.765 0.940; F -0.079 0.652 -1.438; F 1.459 0.234 0.562"}}, {"species": "H", "name": "hydrogen atom", "formula": "H", "smiles": "[H]", "spin": "doublet", "⟨S²⟩_in_ωB97M-V": 0.75}], "run_times": ["search over shapes, conformers and spins, with the learned potential OrbMol-v2, 2 runs (4 to 5 atoms): 10 to 37 s each on 4 vCPUs (AMD EPYC).", "PBE0-D3(BJ) relaxations and vibrations, in the DFT code, 3 runs (1 to 5 atoms): 4 to 36 s each on 4 vCPUs (AMD EPYC, Intel Xeon).", "single points in four functionals, with PBE0's charges and bond orders, in the DFT code, 3 runs (1 to 5 atoms): 7 to 15 s each on 4 vCPUs (AMD EPYC, Intel Xeon).", "CCSD(T) in a triple-zeta basis, and MP2 in a quadruple-zeta one, in the DFT code, 3 runs (1 to 5 atoms): 2 to 16 s each on 4 vCPUs (AMD EPYC).", "PBE0-D3(BJ) single points of the two unrelaxed fragments, in the DFT code (4 atoms): 3 s on 4 vCPUs (AMD EPYC)."]}